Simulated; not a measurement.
{"formula": "Ti2Ru3As2", "space_group": "R3m", "property": "doping limits", "method": {"name": "r²SCAN supercells of the charged native defects, at one k-point, corrected for their size, and set against HSE06's band edges", "program": "VASP 6.6.1, with our DFT code for the band edges and the permittivity, and pydefect 0.10.1 for the correction", "known_error": "Where two crystals' limits differed by 0.75 eV or more, the one with the lower value had reached the higher measured carrier density in 26 of 26 p-type pairs, mostly against three oxides, and 36 of 47 n-type ones, and in wide gaps the limits can be too hopeful by 0.7 eV or more."}, "notes": ["The limits are from vacancies of Ti, Ru and As; interstitial Ti, Ru and As; the antisites Ti on Ru, Ti on As, Ru on Ti, Ru on As, As on Ti and As on Ru. Net charges are in brackets, with any spin. The elements' usual charges are no guide here, so each is taken with its electrons paired at growing charges of both signs, up to one that is too great for it, and beyond 4 only as far as its ions' full charges lead. Unpaired electrons are tried where one of those states has a level for them. A listed state needn't be the defect's stable one anywhere in the gap, and at a high charge may include carriers that the host traps beside it. A defect that rebuilds its bonds in a way that wasn't calculated may cost less, which would make a limit too hopeful. The supercell has 77 atoms, and its images lie 11.1 Å apart. There, at one mean-value k-point, away from Γ, VASP relaxed 248 defect structures with PBEsol, and then, with r²SCAN, each defect's best at each charge that it held. A relaxation stops, often at its first step in the second functional, once it is predicted to gain under 4 meV more in the first or 8 meV in the second, and that gain is counted. One that runs out of steps may have up to 50 meV left. The size correction (after Kumagai and Oba) uses a static permittivity of 49 to 54 by axis.", "A limit is the Fermi level at which the first of these native defects costs nothing, and says nothing of whether a dopant dissolves or is shallow."], "values": {"host_band_gap_eV": 0.89, "p_type_limit_above_valence_band_eV": 0.0, "n_type_limit_below_conduction_band_eV": 0.58, "growth_for_these_limits": "the only one that competing phases leave"}, "structure": {"cell": {"a": 4.211, "c": 20.565}, "sites": [["Ti", "3a", 0, 0, 0], ["Ti", "3a", 0, 0, 0.4889], ["Ru", "3a", 0, 0, 0.1227], ["Ru", "3a", 0, 0, 0.6173], ["Ru", "3a", 0, 0, 0.8719], ["As", "3a", 0, 0, 0.2523], ["As", "3a", 0, 0, 0.7403]], "relaxed_in": "r²SCAN", "starting_structure": "a calculated one from the Open Quantum Materials Database"}, "ground_state": {"method": "r²SCAN", "program": "our DFT code", "energy_above_hull_meV_per_atom": 29, "magnetic_order": "none"}, "notes_on_the_results": {"notes": ["Aligned by the mean electrostatic potential, HSE06's valence-band top lies 0.17 eV below r²SCAN's, and its conduction-band bottom 0.15 eV above r²SCAN's, whose gap is 0.56 eV with the supercell's settings. The chemical potentials are bounded by the crystal's competing phases, calculated in our DFT code with r²SCAN at 0 K. Any lower form of its own formula is ignored. These energies put the crystal 29 meV per atom above its competing phases of other formulas, which is within the functional's error, so it is taken as level with them, which narrows the chemical potentials' range or fixes them.", "p-type limit: 0.00 eV, counted from the valence-band top into the gap, and so inside the band. Only with the Fermi level there would interstitial Ru (2+) cost nothing. By HSE06's edges that is too near the edge to tell whether p-type doping is hindered. This is with chemical potentials, counted from the elements at 0 K, of −1.68 eV for Ti, 0.00 eV for Ru and −0.80 eV for As, in equilibrium with elemental Ru, solid TiRu from the Materials Project and solid Ti₅Ru₆As₆ from our own calculations.", "In that growth, with the Fermi level at the valence-band top, the formation energies, in the order in which the donors would pin it, are 0.00 eV for interstitial Ru (2+), 2.70 eV for interstitial Ti (4+), 2.76 eV for Ru on Ti (4+), 2.22 eV for interstitial Ti (3+, spin 1/2), 2.32 eV for Ru on Ti (3+, spin 1/2), 1.78 eV for the Ti vacancy (2+), 2.73 eV for As on Ti (3+), 2.91 eV for Ru on As (3+), 1.98 eV for Ti on Ru (2+), 3.05 eV for interstitial As (3+), 2.09 eV for interstitial Ti (2+, spin 1), 2.11 eV for Ru on Ti (2+, spin 1), 2.23 eV for the Ru vacancy (2+), 4.55 eV for As on Ru (4+, spin 1/2), 1.31 eV for As on Ti (+), 4.24 eV for As on Ru (3+), 1.69 eV for the Ti vacancy (+, spin 1/2), 3.42 eV for interstitial As (2+, spin 1/2), 2.00 eV for the Ru vacancy (+, spin 1/2), 2.03 eV for Ru on Ti (+, spin 1/2), 2.10 eV for interstitial Ti (+, spin 3/2), 2.16 eV for Ti on Ru (+, spin 1/2), 2.37 eV for Ru on As (+, spin 1), 2.96 eV for As on Ru (+), 3.65 eV for interstitial As (+) and 5.40 eV for the As vacancy (+). Where a defect costs more at a greater charge, by these energies it never takes that charge with the Fermi level in the gap. Interstitial Ru (2+) has 4 As at 2.53 to 2.66 Å, 4 Ti at 2.61 to 2.64 Å and 6 Ru at 2.93 to 2.99 Å.", "n-type limit: 0.58 eV, counted from the conduction-band bottom into the gap. With the Fermi level there, the Ru vacancy (2−) costs nothing. This is in the same growth.", "In that growth, with the Fermi level at the conduction-band bottom, the formation energies, in the order in which the acceptors would pin it, are −1.16 eV for the Ru vacancy (2−), −1.14 eV for the Ti vacancy (4−), −0.62 eV for the Ru vacancy (4−), −0.24 eV for the Ti vacancy (3−, spin 1/2), −0.23 eV for the Ru vacancy (3−, spin 1/2), −0.06 eV for Ru on As (4−, spin 1/2), −0.01 eV for Ru on As (3−), 0.03 eV for Ru on Ti (2−), 0.06 eV for Ti on As (−), 0.40 eV for Ru on Ti (5−, spin 1/2), 0.65 eV for Ru on Ti (4−), 0.69 eV for the As vacancy (4−, spin 1/2), 0.60 eV for Ru on As (2−, spin 1/2), 0.99 eV for Ru on Ti (3−, spin 1/2), 0.68 eV for the Ti vacancy (2−), 2.02 eV for As on Ti (5−), 2.96 eV for As on Ti (7−), 1.78 eV for Ti on As (4−, spin 1/2), 1.81 eV for Ti on Ru (4−), 1.82 eV for As on Ti (4−, spin 1/2), 1.45 eV for Ti on As (3−, spin 1), 1.48 eV for the As vacancy (3−), 1.70 eV for As on Ti (3−), 1.85 eV for Ti on Ru (3−, spin 1/2), 3.32 eV for As on Ru (5−), 1.50 eV for As on Ti (2−, spin 1/2), 1.50 eV for Ti on Ru (2−, spin 1), 1.53 eV for Ti on As (2−, spin 1/2), 3.16 eV for As on Ru (4−, spin 1/2), 2.92 eV for As on Ru (3−), 1.00 eV for Ru on Ti (−, spin 1/2), 2.39 eV for the As vacancy (2−, spin 1/2), 1.32 eV for As on Ti (−), 2.88 eV for As on Ru (2−, spin 1/2), 2.88 eV for interstitial Ti (2−), 1.46 eV for Ti on Ru (−, spin 3/2), 1.72 eV for the Ti vacancy (−, spin 1/2), 1.78 eV for Ru on As (−), 4.09 eV for interstitial As (2−, spin 1/2), 2.59 eV for interstitial Ti (−, spin 1/2), 2.87 eV for As on Ru (−), 3.30 eV for the As vacancy (−) and 4.58 eV for interstitial As (−). Where a defect costs more at a greater charge, by these energies it never takes that charge with the Fermi level in the gap. Around the Ru vacancy (2−), its 4 nearest As (at first 2.62 to 2.71 Å away) move about 0.1 Å inwards, its 4 nearest Ti (at first 2.64 Å away) move about 0.1 Å inwards, and its 6 nearest Ru (at first 2.92 to 2.97 Å away) move about 0.05 Å outwards.", "The Ti vacancy (4+), the Ti vacancy (3+), the Ru vacancy (4+), the Ru vacancy (3+), the As vacancy (3+), the As vacancy (2+), interstitial Ru (4+), interstitial Ru (3+), Ti on Ru (4+), Ti on Ru (3+), Ti on As (+), Ru on As (5+), Ru on As (2+), Ru on As (4+), As on Ti (2+) and As on Ru (2+) are left out, since each doesn't hold that charge here, and takes electrons from the valence band or from distant atoms. Interstitial Ti (4−), interstitial Ti (3−), interstitial Ru (2−), interstitial Ru (−), interstitial As (3−) and As on Ti (6−) are left out, since each doesn't hold that charge here, and gives electrons to the conduction band or to distant atoms. Whether a defect holds a charge was tested only in PBEsol or r²SCAN, so a state that is left out might be held with the Fermi level between r²SCAN's band edge and HSE06's. The p-type limit lies beyond r²SCAN's own band edge, so such a state could pin the Fermi level sooner. A hole or an electron in a wide orbital that is made of a band's own states is taken to move with that band's edge from r²SCAN to HSE06. The formation energies above include that change, which is 0.35 eV for the Ti vacancy (2+), 0.17 eV for the Ti vacancy (+, spin 1/2), 0.69 eV for the Ru vacancy (2+), 0.52 eV for the Ru vacancy (+, spin 1/2), 1.04 eV for the As vacancy (+), 0.17 eV for interstitial Ti (2+, spin 1), 0.69 eV for interstitial Ti (4+), 0.35 eV for interstitial Ti (3+, spin 1/2), 0.17 eV for Ti on Ru (+, spin 1/2), 0.52 eV for Ru on Ti (2+, spin 1), 1.04 eV for Ru on Ti (4+), 0.69 eV for Ru on Ti (3+, spin 1/2), 0.52 eV for Ru on Ti (+, spin 1/2), 0.17 eV for Ru on As (+, spin 1), 0.35 eV for As on Ti (3+), 0.35 eV for As on Ru (3+), 0.52 eV for As on Ru (4+, spin 1/2), 0.35 eV for the Ti vacancy (2−), 0.52 eV for the Ti vacancy (−, spin 1/2), 0.17 eV for the Ti vacancy (3−, spin 1/2), 0.15 eV for the Ru vacancy (3−, spin 1/2), 0.69 eV for the As vacancy (−), 0.35 eV for the As vacancy (3−), 0.52 eV for the As vacancy (2−, spin 1/2), 0.17 eV for the As vacancy (4−, spin 1/2), 0.61 eV for interstitial Ti (2−), 0.15 eV for interstitial Ti (−, spin 1/2), 0.30 eV for interstitial As (−), 0.15 eV for interstitial As (2−, spin 1/2), 0.15 eV for Ti on Ru (2−, spin 1), 0.61 eV for Ti on Ru (4−), 0.61 eV for Ti on Ru (3−, spin 1/2), 0.15 eV for Ti on As (4−, spin 1/2), 0.17 eV for Ru on Ti (−, spin 1/2), 0.35 eV for Ru on As (−), 0.30 eV for As on Ti (3−), 0.30 eV for As on Ti (5−), 0.91 eV for As on Ti (7−), 0.15 eV for As on Ti (2−, spin 1/2), 0.15 eV for As on Ti (4−, spin 1/2), 0.30 eV for As on Ru (3−), 0.30 eV for As on Ru (5−), 0.15 eV for As on Ru (2−, spin 1/2) and 0.46 eV for As on Ru (4−, spin 1/2).", "The remaining notes are on the crystal's structure and ground state.", "At its size, the gap in r²SCAN is typically 20 to 40% too narrow, by our tests, and can be under half the real one."]}, "run_times": {"this_property": ["Our DFT code, r²SCAN single point (7 atoms, 108 k-points): 7 s on 4 vCPUs (Intel Xeon).", "Our DFT code, HSE06 single point with band energies (7 atoms, 196 k-points, bands at 2 k-points): 60 s on 16 vCPUs (Intel Xeon).", "Our DFT code, r²SCAN single point with band energies (7 atoms, 196 k-points, bands at 4 k-points): 10 s on 4 vCPUs (Intel Xeon).", "Our DFT code, r²SCAN DFPT Γ-point phonons, permittivity and Born charges with their ground state (7 atoms, 392 k-points, further k-points of its own for the field's response): 32 s on 16 vCPUs (AMD EPYC).", "pydefect, finite-size charge corrections, 332 runs: 1 to 4 s each on 4 vCPUs, summing to 14 min.", "Its runs, timed or not, include those on the perfect crystal, and any on an element, but not those behind its hull of competing phases."]}}